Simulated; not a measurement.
{"series": "Permittivity and gap: perovskite ATiO₃, as a (001) film clamped to the lattice of SrRuO₃", "what_changes": "A", "about": "These values are gathered from the members' own records, and the series may have further members that aren't given here. A pair of members is compared in the methods that have both. The methods disagree on it if two put it in opposite orders, each by more than any stated margin, and it's otherwise too close to tell if one is within that margin. Signs are counted likewise. A percentage is null where the mean size is within the margin. Agreement between methods doesn't show that they're right.", "quantities": [{"quantity": "1000 over the static permittivity normal to the film", "methods_and_checks": [{"for": ["Ba"], "about": "DFT in VASP at 0 K, in small ordered cells, from structures that the learned potential PET-MAD proposed. Each functional has its own relaxations. A ferroelectric cell's permittivity is that of one frozen domain. So a dopant or strain that makes it more polar can lower it here, and yet raise it at room temperature, by bringing the Curie point nearer. No such permittivity has a check against measurements. Of the checks against measurements that bear on such cells, r²SCAN+rVV10 passed 2 and missed 3, as the members' records say."}, {"for": ["Ca"], "about": "DFT in VASP at 0 K, in small ordered cells, from structures that the learned potential PET-MAD proposed. Each functional has its own relaxations. A ferroelectric cell's permittivity is that of one frozen domain. So a dopant or strain that makes it more polar can lower it here, and yet raise it at room temperature, by bringing the Curie point nearer. No such permittivity has a check against measurements. Of the checks against measurements that bear on such cells, r²SCAN+rVV10 passed 2 and missed 3, as the members' records say. Undoped CaTiO₃'s permittivity in r²SCAN+rVV10 is about 290 to 590 along its axes, against a measured 170 at room temperature (quoted by Železný and others)."}, {"for": ["Sr"], "about": "DFT in VASP at 0 K, in small ordered cells, from structures that the learned potential PET-MAD proposed. Each functional has its own relaxations. A ferroelectric cell's permittivity is that of one frozen domain. So a dopant or strain that makes it more polar can lower it here, and yet raise it at room temperature, by bringing the Curie point nearer. No such permittivity has a check against measurements. Of the checks against measurements that bear on such cells, r²SCAN+rVV10 passed 2 and missed 3, as the members' records say. Undoped SrTiO₃ is slightly ferroelectric here in r²SCAN+rVV10 and PBEsol, but not in the LDA, so a change that undoes this can raise its permittivity. The real crystal isn't polar even when cold, because of its ions' quantum motion, which is left out here."}], "members": [{"member": "Ba", "note": "By formal charges, its ions' shifts give a polarisation in µC/cm² of 27.6 in r²SCAN+rVV10, 27.1 in PBEsol and 23.4 in the LDA. Its own record lists a doubt.", "r²SCAN+rVV10": 49.7, "PBEsol": 44.1, "LDA": 38.3}, {"member": "Ca", "note": "By formal charges, its ions' shifts give a polarisation in µC/cm² of 22.9 in r²SCAN+rVV10, 23.6 in PBEsol and 19.6 in the LDA. Its own record lists a doubt.", "r²SCAN+rVV10": 15.9, "PBEsol": 14.7, "LDA": 16.5}, {"member": "Sr", "note": "By formal charges, its ions' shifts give a polarisation in µC/cm² of 11 in r²SCAN+rVV10, 14.2 in PBEsol and 6 in the LDA. Its own record lists a doubt.", "r²SCAN+rVV10": 1.4, "PBEsol": 3.9, "LDA": 2.1}], "agreement": {"margin": 0.5, "all methods": {"on_each_member's_sign": {"agree": 3, "disagree": 0}, "on_each_pair's_order": {"agree": 3, "disagree": 0}}, "PBEsol against r²SCAN+rVV10": {"on_each_member's_sign": {"agree": 3, "disagree": 0}, "on_each_pair's_order": {"agree": 3, "disagree": 0}, "mean_difference": -1.43, "mean_absolute_difference_as_percent_of_the_mean_size": 13.9, "mean_absolute_difference_in_changes_between_members_as_percent_of_their_mean_size": 16.8}, "LDA against r²SCAN+rVV10": {"on_each_member's_sign": {"agree": 3, "disagree": 0}, "on_each_pair's_order": {"agree": 3, "disagree": 0}, "mean_difference": -3.37, "mean_absolute_difference_as_percent_of_the_mean_size": 19.0, "mean_absolute_difference_in_changes_between_members_as_percent_of_their_mean_size": 25.1}}}, {"quantity": "1000 over the mean static permittivity", "methods_and_checks": [{"for": ["Ba"], "about": "DFT in VASP at 0 K, in small ordered cells, from structures that the learned potential PET-MAD proposed. Each functional has its own relaxations. A ferroelectric cell's permittivity is that of one frozen domain. So a dopant or strain that makes it more polar can lower it here, and yet raise it at room temperature, by bringing the Curie point nearer. No such permittivity has a check against measurements. Of the checks against measurements that bear on such cells, r²SCAN+rVV10 passed 2 and missed 3, as the members' records say."}, {"for": ["Ca"], "about": "DFT in VASP at 0 K, in small ordered cells, from structures that the learned potential PET-MAD proposed. Each functional has its own relaxations. A ferroelectric cell's permittivity is that of one frozen domain. So a dopant or strain that makes it more polar can lower it here, and yet raise it at room temperature, by bringing the Curie point nearer. No such permittivity has a check against measurements. Of the checks against measurements that bear on such cells, r²SCAN+rVV10 passed 2 and missed 3, as the members' records say. Undoped CaTiO₃'s permittivity in r²SCAN+rVV10 is about 290 to 590 along its axes, against a measured 170 at room temperature (quoted by Železný and others)."}, {"for": ["Sr"], "about": "DFT in VASP at 0 K, in small ordered cells, from structures that the learned potential PET-MAD proposed. Each functional has its own relaxations. A ferroelectric cell's permittivity is that of one frozen domain. So a dopant or strain that makes it more polar can lower it here, and yet raise it at room temperature, by bringing the Curie point nearer. No such permittivity has a check against measurements. Of the checks against measurements that bear on such cells, r²SCAN+rVV10 passed 2 and missed 3, as the members' records say. Undoped SrTiO₃ is slightly ferroelectric here in r²SCAN+rVV10 and PBEsol, but not in the LDA, so a change that undoes this can raise its permittivity. The real crystal isn't polar even when cold, because of its ions' quantum motion, which is left out here."}], "members": [{"member": "Ba", "note": "By formal charges, its ions' shifts give a polarisation in µC/cm² of 27.6 in r²SCAN+rVV10, 27.1 in PBEsol and 23.4 in the LDA. Its own record lists a doubt.", "r²SCAN+rVV10": 9.0, "PBEsol": 8.4, "LDA": 12.4}, {"member": "Ca", "note": "By formal charges, its ions' shifts give a polarisation in µC/cm² of 22.9 in r²SCAN+rVV10, 23.6 in PBEsol and 19.6 in the LDA. Its own record lists a doubt.", "r²SCAN+rVV10": 18.2, "PBEsol": 18.0, "LDA": 16.0}, {"member": "Sr", "note": "By formal charges, its ions' shifts give a polarisation in µC/cm² of 11 in r²SCAN+rVV10, 14.2 in PBEsol and 6 in the LDA. In r²SCAN+rVV10 and the LDA a direction is too flat to resolve, so the value may be as low as 0. Its own record lists a doubt.", "r²SCAN+rVV10": 2.0, "PBEsol": 3.5, "LDA": 2.2}], "agreement": {"margin": 0.4, "all methods": {"on_each_member's_sign": {"agree": 3, "disagree": 0}, "on_each_pair's_order": {"agree": 3, "disagree": 0}}, "PBEsol against r²SCAN+rVV10": {"on_each_member's_sign": {"agree": 3, "disagree": 0}, "on_each_pair's_order": {"agree": 3, "disagree": 0}, "mean_difference": 0.233, "mean_absolute_difference_as_percent_of_the_mean_size": 7.9, "mean_absolute_difference_in_changes_between_members_as_percent_of_their_mean_size": 13.0}, "LDA against r²SCAN+rVV10": {"on_each_member's_sign": {"agree": 3, "disagree": 0}, "on_each_pair's_order": {"agree": 3, "disagree": 0}, "mean_difference": 0.467, "mean_absolute_difference_as_percent_of_the_mean_size": 19.9, "mean_absolute_difference_in_changes_between_members_as_percent_of_their_mean_size": 34.6}}}, {"quantity": "the permittivity between fields of ±1 MV/cm normal to the film", "methods_and_checks": ["DFT in VASP at 0 K, in small ordered cells, from structures that the learned potential PET-MAD proposed. Each functional has its own relaxations. Of the checks against measurements that bear on such cells, r²SCAN+rVV10 passed none and missed 1, as the members' records say."], "members": [{"member": "Ba", "note": "Its own record lists a doubt.", "r²SCAN+rVV10": 20.1, "PBEsol": 22.4, "LDA": 26.1}, {"member": "Ca", "note": "Its own record lists a doubt.", "r²SCAN+rVV10": 62.2, "PBEsol": 66.6, "LDA": 59.9}, {"member": "Sr", "note": "The field switches it in PBEsol. Its own record lists a doubt.", "r²SCAN+rVV10": 209.0, "PBEsol": 237.0, "LDA": 196.0}], "agreement": {"margin": 5.9, "all methods": {"on_each_member's_sign": {"agree": 3, "disagree": 0}, "on_each_pair's_order": {"agree": 3, "disagree": 0}}, "PBEsol against r²SCAN+rVV10": {"on_each_member's_sign": {"agree": 3, "disagree": 0}, "on_each_pair's_order": {"agree": 3, "disagree": 0}, "mean_difference": 11.6, "mean_absolute_difference_as_percent_of_the_mean_size": 11.9, "mean_absolute_difference_in_changes_between_members_as_percent_of_their_mean_size": 13.6}, "LDA against r²SCAN+rVV10": {"on_each_member's_sign": {"agree": 3, "disagree": 0}, "on_each_pair's_order": {"agree": 3, "disagree": 0}, "mean_difference": -3.1, "mean_absolute_difference_as_percent_of_the_mean_size": 7.3, "mean_absolute_difference_in_changes_between_members_as_percent_of_their_mean_size": 10.1}}}, {"quantity": "the gap, in eV", "methods_and_checks": ["DFT in VASP at 0 K, in small ordered cells, from structures that the learned potential PET-MAD proposed. Each functional has its own relaxations, but for the hybrids and any G₀W₀, which are on the r²SCAN+rVV10 structures. Of the checks against measurements that bear on such cells, HSE06 passed 1 and missed none, as the members' records say."], "members": [{"member": "Ba", "note": "Its own record lists a doubt.", "r²SCAN+rVV10": 2.27, "PBEsol": 1.87, "LDA": 1.86, "HSE06": 3.39, "dielectric-dependent hybrid": 3.37}, {"member": "Ca", "note": "Its own record lists a doubt.", "r²SCAN+rVV10": 3.15, "PBEsol": 2.78, "LDA": 2.7, "HSE06": 4.32, "dielectric-dependent hybrid": 4.35}, {"member": "Sr", "note": "Its own record lists a doubt.", "r²SCAN+rVV10": 2.41, "PBEsol": 2.1, "LDA": 1.98, "HSE06": 3.52, "dielectric-dependent hybrid": 3.46}], "agreement": {"margin": 0.02, "all methods": {"on_each_member's_sign": {"agree": 3, "disagree": 0}, "on_each_pair's_order": {"agree": 3, "disagree": 0}}, "PBEsol against r²SCAN+rVV10": {"on_each_member's_sign": {"agree": 3, "disagree": 0}, "on_each_pair's_order": {"agree": 3, "disagree": 0}, "mean_difference": -0.36, "mean_absolute_difference_as_percent_of_the_mean_size": 13.8, "mean_absolute_difference_in_changes_between_members_as_percent_of_their_mean_size": 10.2}, "LDA against r²SCAN+rVV10": {"on_each_member's_sign": {"agree": 3, "disagree": 0}, "on_each_pair's_order": {"agree": 3, "disagree": 0}, "mean_difference": -0.43, "mean_absolute_difference_as_percent_of_the_mean_size": 16.5, "mean_absolute_difference_in_changes_between_members_as_percent_of_their_mean_size": 4.5}, "HSE06 against r²SCAN+rVV10": {"on_each_member's_sign": {"agree": 3, "disagree": 0}, "on_each_pair's_order": {"agree": 3, "disagree": 0}, "mean_difference": 1.13, "mean_absolute_difference_as_percent_of_the_mean_size": 43.4, "mean_absolute_difference_in_changes_between_members_as_percent_of_their_mean_size": 6.8}, "dielectric-dependent hybrid against r²SCAN+rVV10": {"on_each_member's_sign": {"agree": 3, "disagree": 0}, "on_each_pair's_order": {"agree": 3, "disagree": 0}, "mean_difference": 1.12, "mean_absolute_difference_as_percent_of_the_mean_size": 42.8, "mean_absolute_difference_in_changes_between_members_as_percent_of_their_mean_size": 17.0}}}]}